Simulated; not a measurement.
{"formula": "RbNaTlF3", "space_group": "P2_1/m", "property": "band gap", "method": {"name": "HSE06, without phonons or spin–orbit coupling, but for the values that name the coupling", "program": "dft", "known_error": "In our tests on 150 semiconductors to which it gave 1 to 4 eV, HSE06 missed the measured gap by 0.3 eV on average, and was up to about 1 eV too narrow in ionic ones."}, "notes": ["HSE06's band edges were sought on its k-mesh, at points where the ground state's bands lie at or near their edges, and where its own levels pointed to a narrower gap. So a place that symmetry doesn't fix is usually taken from those bands, and is only rough.", "The change that spin–orbit coupling makes to the gap is from HSE06 made self-consistent with it.", "In our tests on five halides of Tl or Pb, HSE06's gap with the coupling was 0.4 to 1.0 eV narrower than the measured one.", "Coordinates of k are in the reciprocal axes of the conventional cell."], "structure": {"cell": {"a": 7.231, "b": 3.493, "c": 9.989, "beta": 106.72}, "sites": [["Rb", "2e", 0.1814, 0.25, 0.1779], ["Na", "2e", 0.6685, 0.25, 0.0933], ["Tl", "2e", 0.317, 0.25, 0.592], ["F", "2e", 0.1282, 0.25, 0.8902], ["F", "2e", 0.5224, 0.25, 0.8598], ["F", "2e", 0.6525, 0.25, 0.5876]], "relaxed_in": "r²SCAN", "starting_structure": "a calculated one from the Alexandria database"}, "values": {"band_gap_eV": 3.84, "gap_type": "indirect, but nearly direct", "valence_top_at": "near k = (0.1, 0.44, −0.01)", "conduction_bottom_at": "near k = (0.49, 0.49, 0.01)", "least_direct_gap_eV": 3.86, "least_direct_gap_at": "near k = (0.49, 0.49, 0.01)", "band_gap_with_spin_orbit_eV": 3.69, "least_direct_gap_with_spin_orbit_eV": 3.71}, "ground_state": {"method": "r²SCAN", "program": "dft", "energy_above_hull_meV_per_atom": 59, "band_gap_eV": 3.35, "band_gap_with_spin_orbit_eV": 3.19, "magnetic_order": "none"}, "run_times": {"this_property": ["HSE06 single point with band energies, 2 runs (12 atoms): 16 s (18 k-points, bands at 3 k-points) and 20 s (30 k-points, bands at 5 k-points) on 16 vCPUs (Intel Xeon).", "HSE06+SOC single point with band energies (12 atoms, 18 k-points, bands at 3 k-points): 92 s on 16 vCPUs (Intel Xeon).", "Together these used 34 vCPU-minutes."]}}